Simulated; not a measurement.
{"formula": "Ba4La2Cu2O9", "space_group": "P-4n2", "property": "relaxed structure and formation energy", "method": {"name": "r²SCAN+U (U = 3 eV on Cu)", "program": "dft", "known_error": "On oxides, oxysalts and halides of mono- and divalent Cu in our tests, each left out of the fit of its elements' energies, it missed measured formation enthalpies by 0.02 eV per atom on average. Its competing phases and elements may have used any of our builds. Put on one zero, their energies agreed within 0.13 meV per atom in nine of ten, but about one magnetic run in fifty ended in another state."}, "notes": ["A learned potential took the relaxation's first steps, and DFT finished it. No distortion of lower symmetry was looked for, except any that an order of spins or orbitals brings, so the crystal may be unstable against one.", "The hull is built from a list of measured and predicted phases of these elements, in the same method. Most of those were relaxed by a learned potential and then loosely by DFT, which in a few left the potential's cell as it was.", "The energies of the metals with a U, and of O₂, F₂ and Cl₂, each have a shift that is fitted to measured formation enthalpies.", "A label such as O1 counts that element's sites, in the structure's order.", "The formation energy is relative to bcc Ba, double hcp La, Cu's fitted energy and O₂'s fitted energy.", "Our list of phases has no other structure of this formula, so none was compared.", "Its gap is called direct or indirect in the zone of the magnetic cell, which is twice as large as the crystal's primitive cell and folds its bands.", "In our tests on ten oxides and oxychlorides of divalent Cu, the gap in r²SCAN with a U missed measured ones by 0.4 eV on average, and was from 1.0 too narrow to 0.4 too wide.", "r²SCAN+U can choose the wrong magnetic order, or give one to a crystal that really has none."], "caution": "Some of these results are doubtful; see the notes after them.", "values": {"formation_energy_eV_per_atom": -2.701, "energy_above_hull_meV_per_atom": 0, "band_gap_eV": 1.95, "gap_is_direct": true, "least_direct_gap_eV": 1.95, "density_g_per_cm3": 6.44, "volume_Å3_per_atom": 16.66, "magnetic_order": "antiferromagnetic", "kind_of_order_is_decided_in_this_method": true, "net_moment_μB_per_formula_unit": 0.0, "dimensions_of_bonding": 3, "is_polar": false, "nearest_neighbours_Å": {"Cu–O": 1.96, "La–O": 2.32, "Ba–O": 2.62}, "neighbours": {"Ba": "7 O at 2.62 to 2.90 Å", "La": "7 O (1 at 2.32, 2 at 2.50 and 4 at 2.55 Å)", "Cu": "5 O (2 at 1.96, 2 at 2.01 and 1 at 2.48 Å) [CuO₅ square pyramid]", "O1": "4 Ba at 2.62 Å", "O2": "1 La at 2.32 Å, 1 Cu at 2.48 Å and 4 Ba (2 at 2.73 and 2 at 2.77 Å)", "O3": "2 Cu at 1.96 Å (169° apart), 2 La at 2.50 Å and 2 Ba at 2.83 Å", "O4": "1 Cu at 2.01 Å, 2 La at 2.55 Å and 3 Ba (1 at 2.77, 1 at 2.87 and 1 at 2.90 Å)"}, "shortest_distances_of_other_pairs_Å": {"La–Cu": 3.28, "Ba–Cu": 3.31, "Cu–Cu": 3.61, "Ba–Ba": 3.73, "Ba–La": 3.75, "La–La": 3.82}, "lowest_mixture_of_other_formulas": [{"formula": "Ba2CuO3", "space_group": "Immm", "share_of_atoms": 0.529, "formation_energy_eV_per_atom": -2.245, "structure_is_from": "the Materials Project"}, {"formula": "BaLa2CuO5", "space_group": "P4/mbm", "share_of_atoms": 0.265, "formation_energy_eV_per_atom": -2.959, "structure_is_from": "our own calculations"}, {"formula": "BaLa2O4", "space_group": "Pnma", "share_of_atoms": 0.206, "formation_energy_eV_per_atom": -3.517, "structure_is_from": "the Materials Project"}], "energy_above_that_mixture_meV_per_atom": -5}, "structure": {"cell": {"a": 12.037, "c": 3.909}, "sites": [["Ba", "8i", 0.1108, 0.1703, 0.7576], ["La", "4f", 0.3877, 0.1123, 0.25], ["Cu", "4f", 0.1061, 0.3939, 0.25], ["O", "2a", 0, 0, 0], ["O", "4f", 0.2515, 0.2485, 0.25], ["O", "4g", 0.405, 0.905, 0.25], ["O", "8i", 0.022, 0.7138, 0.2508]], "relaxed_in": "r²SCAN+U (U = 3 eV on Cu)", "before_relaxation": {"source": "a guess, made by putting other elements into another crystal's structure, and relaxing or resizing it with learned potentials", "space_group": "P-4n2", "cell": {"a": 12.033, "c": 3.904}, "sites": [["Ba", "8i", 0.1134, 0.1702, 0.7586], ["La", "4f", 0.3906, 0.1094, 0.25], ["Cu", "4f", 0.1032, 0.3968, 0.25], ["O", "2a", 0, 0, 0], ["O", "4f", 0.2561, 0.2439, 0.25], ["O", "4g", 0.4028, 0.9028, 0.25], ["O", "8i", 0.0187, 0.712, 0.2506]]}}, "notes_on_the_results": {"notes": ["Through its 7 O, Ba shares faces with 1 Ba, 1 La and 2 Cu, edges with 4 Ba and 2 La, and corners with 5 Ba, 3 La and 1 Cu. Through its 7 O, La shares faces with 2 Ba, edges with 4 Ba, 3 La and 4 Cu, and corners with 6 Ba and 1 Cu. Through its 5 O, Cu shares faces with 4 Ba, edges with 4 La, and corners with 2 Ba, 1 La and 2 Cu (Cu–O–Cu 169°).", "The relaxed crystal is itself among the listed phases, one built by analogy with a form of Ba₄Sm₂Cu₂O₉.", "Occupations of the d shells' natural orbitals, out of 1 for each spin, with U = 3 eV on Cu: Cu, majority 1.00 × 3, 0.98 × 2 and minority 1.00 × 3, 0.97, 0.45.", "The electrons with a U may settle in several states, and this is the lowest that a search found in this cell."]}, "run_times": {"relaxation_and_ground_state": ["The learned potential PET-MAD, first guess at the structure, which DFT may not use (34 atoms): 11 s on 4 vCPUs (AMD EPYC).", "r²SCAN+U single point, 3 runs (34 atoms): from 35 s (32 k-points, light settings) to 46 s (16 k-points, spin-polarised) on 4 vCPUs (AMD EPYC), summing to 2.1 min.", "r²SCAN+U single point, 15 runs (spin-polarised): from 18 s (34 atoms, 32 k-points, light settings) to 2.2 min (68 atoms, 45 k-points) on 16 vCPUs, summing to 11 min.", "r²SCAN+U search for the lowest filling of the orbitals, 2 runs (spin-polarised, light settings): 1.8 min (68 atoms, 2 k-points) and 2.9 min (34 atoms, 4 k-points) on 4 vCPUs (AMD EPYC).", "r²SCAN+U relaxation, 2 runs (spin-polarised): 61 s (68 atoms, 8 k-points, 6 steps) and 65 s (34 atoms, 32 k-points, 7 steps) on 16 vCPUs (AMD EPYC).", "r²SCAN+U single point with band energies, 2 runs (68 atoms, 45 k-points, spin-polarised): 3.6 min (bands at 23 k-points) and 4.7 min (bands at 43 k-points) on 16 vCPUs (AMD EPYC).", "Together these used 6.1 vCPU-hours."]}}